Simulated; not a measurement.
{"series": "Responses to fields and strains: Fluorite oxides, in a cell of 32 formula units, as a (111) film at +3% strain", "what_changes": "the host", "about": "These values are gathered from the members' own records, and the series may have further members that aren't given here. A pair of members is compared in the methods that have both. The methods disagree on it if two put it in opposite orders, each by more than any stated margin, and it's otherwise too close to tell if one is within that margin. Signs are counted likewise. A percentage is null where the mean size is within the margin. Agreement between methods doesn't show that they're right.", "quantities": [{"quantity": "the polar phase's static permittivity normal to the film", "methods_and_checks": ["DFT, for one domain at 0 K, from structures that the learned potential PET-MAD proposed. Each functional has its own relaxations. Against measurements, the static permittivity of stress-free cells in r²SCAN+rVV10 had errors of −31 to +145% (8 values) in HfO2 and its alloys and −11 to +27% (6 values) in ZrO2 and its alloys."], "members": [{"member": "Hf0.5Zr0.5O2", "r²SCAN+rVV10": 25.6, "r²SCAN": 27.1, "PBEsol": 27.2, "LDA": 25.2}, {"member": "HfO2", "r²SCAN+rVV10": 22.7, "r²SCAN": 23.9, "PBEsol": 24.2, "LDA": 22.7}, {"member": "ZrO2", "r²SCAN+rVV10": 29.7, "r²SCAN": 32.0, "PBEsol": 31.2, "LDA": 28.6}], "agreement": {"margin": 0.3, "all methods": {"on_each_member's_sign": {"agree": 3, "disagree": 0}, "on_each_pair's_order": {"agree": 3, "disagree": 0}}, "r²SCAN against r²SCAN+rVV10": {"on_each_member's_sign": {"agree": 3, "disagree": 0}, "on_each_pair's_order": {"agree": 3, "disagree": 0}, "mean_difference": 1.67, "mean_absolute_difference_as_percent_of_the_mean_size": 6.4, "mean_absolute_difference_in_changes_between_members_as_percent_of_their_mean_size": 15.7}, "PBEsol against r²SCAN+rVV10": {"on_each_member's_sign": {"agree": 3, "disagree": 0}, "on_each_pair's_order": {"agree": 3, "disagree": 0}, "mean_difference": 1.53, "mean_absolute_difference_as_percent_of_the_mean_size": 5.9, "mean_absolute_difference_in_changes_between_members_as_percent_of_their_mean_size": 1.4}, "LDA against r²SCAN+rVV10": {"on_each_member's_sign": {"agree": 3, "disagree": 0}, "on_each_pair's_order": {"agree": 3, "disagree": 0}, "mean_difference": -0.5, "mean_absolute_difference_as_percent_of_the_mean_size": 1.9, "mean_absolute_difference_in_changes_between_members_as_percent_of_their_mean_size": 15.7}}}, {"quantity": "the polar phase's e33, in C/m²", "methods_and_checks": ["DFT, for one domain at 0 K, from structures that the learned potential PET-MAD proposed. Each functional has its own relaxations. Signs are for an axis along the polarisation, as counted from the fluorite structure. This quantity wasn't checked against measurements in HfO2 or ZrO2."], "members": [{"member": "Hf0.5Zr0.5O2", "r²SCAN+rVV10": -1.85, "r²SCAN": -2.17, "PBEsol": -1.8, "LDA": -1.65}, {"member": "HfO2", "r²SCAN+rVV10": -1.79, "r²SCAN": -2.23, "PBEsol": -1.75, "LDA": -1.54}, {"member": "ZrO2", "r²SCAN+rVV10": -2.03, "r²SCAN": -2.27, "PBEsol": -1.98, "LDA": -1.86}], "agreement": {"margin": 0.015, "all methods": {"on_each_member's_sign": {"agree": 3, "disagree": 0}, "on_each_pair's_order": {"agree": 2, "disagree": 1}}, "r²SCAN against r²SCAN+rVV10": {"on_each_member's_sign": {"agree": 3, "disagree": 0}, "on_each_pair's_order": {"agree": 2, "disagree": 1}, "mean_difference": -0.333, "mean_absolute_difference_as_percent_of_the_mean_size": 17.6, "mean_absolute_difference_in_changes_between_members_as_percent_of_their_mean_size": 83.3}, "PBEsol against r²SCAN+rVV10": {"on_each_member's_sign": {"agree": 3, "disagree": 0}, "on_each_pair's_order": {"agree": 3, "disagree": 0}, "mean_difference": 0.0467, "mean_absolute_difference_as_percent_of_the_mean_size": 2.5, "mean_absolute_difference_in_changes_between_members_as_percent_of_their_mean_size": 4.2}, "LDA against r²SCAN+rVV10": {"on_each_member's_sign": {"agree": 3, "disagree": 0}, "on_each_pair's_order": {"agree": 3, "disagree": 0}, "mean_difference": 0.207, "mean_absolute_difference_as_percent_of_the_mean_size": 10.9, "mean_absolute_difference_in_changes_between_members_as_percent_of_their_mean_size": 33.3}}}, {"quantity": "the polar phase's d33 with its plane clamped, in pm/V", "methods_and_checks": ["DFT, for one domain at 0 K, from structures that the learned potential PET-MAD proposed. Each functional has its own relaxations. Signs are for an axis along the polarisation, as counted from the fluorite structure. This quantity wasn't checked against measurements in HfO2 or ZrO2."], "members": [{"member": "Hf0.5Zr0.5O2", "r²SCAN+rVV10": -0.36, "r²SCAN": -0.43, "PBEsol": 0.02, "LDA": 0.31}, {"member": "HfO2", "r²SCAN+rVV10": -0.38, "r²SCAN": -0.69, "PBEsol": -0.08, "LDA": 0.24}, {"member": "ZrO2", "r²SCAN+rVV10": 0.8, "r²SCAN": 1.52, "PBEsol": 1.23, "LDA": 1.29}], "agreement": {"margin": 0.05, "all methods": {"on_each_member's_sign": {"agree": 1, "disagree": 2}, "on_each_pair's_order": {"agree": 2, "disagree": 0, "too_close_to_tell": 1}}, "r²SCAN against r²SCAN+rVV10": {"on_each_member's_sign": {"agree": 3, "disagree": 0}, "on_each_pair's_order": {"agree": 2, "disagree": 0, "too_close_to_tell": 1}, "mean_difference": 0.113, "mean_absolute_difference_as_percent_of_the_mean_size": 71.4, "mean_absolute_difference_in_changes_between_members_as_percent_of_their_mean_size": 87.3}, "PBEsol against r²SCAN+rVV10": {"on_each_member's_sign": {"agree": 2, "disagree": 0, "too_close_to_tell": 1}, "on_each_pair's_order": {"agree": 2, "disagree": 0, "too_close_to_tell": 1}, "mean_difference": 0.37, "mean_absolute_difference_as_percent_of_the_mean_size": 72.1, "mean_absolute_difference_in_changes_between_members_as_percent_of_their_mean_size": 11.0}, "LDA against r²SCAN+rVV10": {"on_each_member's_sign": {"agree": 1, "disagree": 2}, "on_each_pair's_order": {"agree": 2, "disagree": 0, "too_close_to_tell": 1}, "mean_difference": 0.593, "mean_absolute_difference_as_percent_of_the_mean_size": 115.6, "mean_absolute_difference_in_changes_between_members_as_percent_of_their_mean_size": 15.3}}}, {"quantity": "the monoclinic phase's static permittivity normal to the film, with its long axis (when stress-free) at about 55° to the film's normal, its twofold axis at about 55° to the film's normal and the normal within its obtuse angle", "methods_and_checks": ["DFT, for one domain at 0 K, from structures that the learned potential PET-MAD proposed. Each functional has its own relaxations. Against measurements, the static permittivity of stress-free cells in r²SCAN+rVV10 had errors of −31 to +145% (8 values) in HfO2 and its alloys and −11 to +27% (6 values) in ZrO2 and its alloys."], "members": [{"member": "Hf0.5Zr0.5O2", "r²SCAN+rVV10": 20.2, "r²SCAN": 20.5, "PBEsol": 21.1, "LDA": 20.0}, {"member": "HfO2", "r²SCAN+rVV10": 18.9, "r²SCAN": 19.2, "PBEsol": 19.8, "LDA": 18.9}, {"member": "ZrO2", "r²SCAN+rVV10": 21.7, "r²SCAN": 22.1, "PBEsol": 22.5, "LDA": 21.2}], "agreement": {"margin": 0.2, "all methods": {"on_each_member's_sign": {"agree": 3, "disagree": 0}, "on_each_pair's_order": {"agree": 3, "disagree": 0}}, "r²SCAN against r²SCAN+rVV10": {"on_each_member's_sign": {"agree": 3, "disagree": 0}, "on_each_pair's_order": {"agree": 3, "disagree": 0}, "mean_difference": 0.333, "mean_absolute_difference_as_percent_of_the_mean_size": 1.6, "mean_absolute_difference_in_changes_between_members_as_percent_of_their_mean_size": 3.6}, "PBEsol against r²SCAN+rVV10": {"on_each_member's_sign": {"agree": 3, "disagree": 0}, "on_each_pair's_order": {"agree": 3, "disagree": 0}, "mean_difference": 0.867, "mean_absolute_difference_as_percent_of_the_mean_size": 4.3, "mean_absolute_difference_in_changes_between_members_as_percent_of_their_mean_size": 3.6}, "LDA against r²SCAN+rVV10": {"on_each_member's_sign": {"agree": 3, "disagree": 0}, "on_each_pair's_order": {"agree": 3, "disagree": 0}, "mean_difference": -0.233, "mean_absolute_difference_as_percent_of_the_mean_size": 1.2, "mean_absolute_difference_in_changes_between_members_as_percent_of_their_mean_size": 17.9}}}]}